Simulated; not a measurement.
{"formula": "MgTiO3", "space_group": "R-3", "property": "the elastic constants, and the bulk, shear and Young's moduli", "method": {"name": "small strains, starting from the crystal as relaxed in revPBE", "program": "our DFT code", "run_in": "revPBE", "as_run": ["Our DFT code strained the relaxed crystal, in revPBE."], "in_general": "The cell is strained slightly along each independent direction, its atoms are relaxed, and the elastic constants are read from the stresses, in the ground state's own method and magnetic order. The moduli are Hill's means for a dense polycrystal at 0 K. They say how a perfect crystal gives at first, and nothing of when it yields or breaks. Our DFT code, VASP or ABINIT gives the forces and stresses, and our own scripts fit the constants to them. Outside our DFT code they also relax the atoms, and they correct VASP's stress for its cutoff."}, "notes": ["Our DFT code strained the relaxed crystal, in revPBE."], "structure": {"cell": {"a": 5.129, "c": 14.16}, "sites": [["Mg", "6c", 0, 0, 0.1452], ["Ti", "6c", 0, 0, 0.3568], ["O", "18f", 0.0156, 0.3718, 0.9203]], "relaxed_in": "revPBE", "starting_structure": "a measured one from the Crystallography Open Database"}, "values": {"bulk_modulus_in_GPa": 150, "shear_modulus_in_GPa": 80, "Young's_modulus_in_GPa": 203}, "notes_on_the_results": {"notes": ["Elastic constants in GPa (atoms relaxed under strains of about 1%, x along a and y in the plane of a and b): C₁₁ = 297, C₁₂ = 123, C₁₃ = 71.7, C₃₃ = 243, C₄₄ = 67.4, C₁₄ = 15.9, C₁₅ = 4.5.", "A polycrystal, by Hill's mean: bulk modulus 150 GPa, shear modulus 79.6 GPa, Young's modulus 203 GPa, Poisson's ratio 0.27."]}, "run_times": {"this_calculation": ["Our DFT code, revPBE relaxation in a fixed cell for the elastic constants, 4 runs (10 atoms, 196 k-points): from 7 s (5 steps) to 11 s (7 steps) on 16 vCPUs (AMD EPYC), summing to 37 s."]}}